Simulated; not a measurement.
{"material": "amorphous SiO₂/largely crystalline HfO₂ with an oxide layer of 75% Li and 25% V", "family": "dipole layers between amorphous silica and largely crystalline hafnia", "design": {"dopant": "V", "codopant": "Li", "share": 75}, "added_cations_1e14_per_cm2": {"Li": 5.44, "V": 1.81}, "method": "Learned potentials made this structure. NEP89 quenched the two films, and PET-MAD relaxed them, and then, with every mass set to 25 u, melted the middle of the stack at 5000 K, held it at 3200 K for 4.5 ps, cooled it to 1400 K in 9 ps and then to 100 K, and relaxed it. r²SCAN at 500 eV (PAW, Γ point, dipole correction) then relaxed it for up to 12 steps, towards 0.12 eV/Å. Atoms tagged 0 stayed where the potentials put them, and those tagged 2 moved as one body. The undoped stacks' and crystalline oxides' values were calculated beforehand in the DFT code, with the same PAW files. A threshold shift is the vacuum step of a blank, which is the same stack with a layer of HfO₂, less this stack's.", "check_against_measurements": "This method missed its check: for six elements, differences between mean shifts were 0.32 V off, where 0.25 was allowed and predicting no change gives 0.44. That supports a large change's direction, and not its size. The other quantities are unchecked. No measured shift was compared for Li. No measured shift was compared for V.", "limits": "There is no silicon channel, gate metal or fixed charge, and the layer was put at the interface by hand. The potentials have no explicit long-range electrostatics. PET-MAD's energies favour large dipoles more than r²SCAN's do, so it probably exaggerates differences between layers. The slab's free faces can set its gap. The melt's height is fixed by an assumed volume for each oxide, which the added thickness mostly repeats.", "note": "This is one small glass. Its step scatters from glass to glass by 0.6 to 1.2 V, depending on the layer, so only the mean of many is a prediction. A state's shares are as the DFT code divides it among the atoms, and another division would give other shares.", "zero_of_the_shifts": "The blank only adds HfO₂ to HfO₂, which should shift nothing, yet its vacuum step lies 0.26 ± 0.05 V from that of the stack with no layer, for an unknown cause. So the zero of these shifts is unsure by about that much, and those from the blank were mostly more negative than the measured ones.", "threshold_shift_of_all_cells_V": {"mean": -0.813, "standard_error": 0.087, "cells": 126, "mean_from_the_stack_with_no_layer": -0.547}, "r2SCAN": {"vacuum_step_hafnia_less_silica_eV": -0.69, "slab_gap_eV": 2.235, "highest_filled_state_shares": {"Si": 0.0, "O": 0.95, "Hf": 0.04, "Li": 0.0, "V": 0.0}, "lowest_empty_state_shares": {"Si": 0.0, "O": 0.25, "Hf": 0.03, "Li": 0.01, "V": 0.71}, "threshold_shift_V": -1.175, "largest_force_left_eV_per_angstrom": 0.223, "dopants": {"Li": {"effective_coordination_number": 2.82, "oxygen_bond_angstrom": 1.945, "share_of_its_oxygens_on_Si": 0.59, "share_of_its_oxygens_on_Hf": 0.59}, "V": {"effective_coordination_number": 4.1, "oxygen_bond_angstrom": 1.764, "share_of_its_oxygens_on_Si": 0.1, "share_of_its_oxygens_on_Hf": 0.8}}, "Si_O_Si_bridges": 41, "oxygens_on_one_Si": 15, "O_O_bonds": 0}, "structure_from_the_learned_potentials": {"cell_angstrom": [10.5, 10.5, 28.0], "elements": "Si O O O O Si O Si O O O O O O O O Si O O O O Si Si O Si Si Si Si O O O O O O O O O Si O O O Si Si O O O Si O Si Si Si Si O O Si O O O O O O O Si Si O O Si Si O Si O O O O O O O Hf O O O O O O Hf Hf Hf Hf Hf Hf Hf O O Hf Hf Hf Hf Hf Hf Hf Hf Hf Hf O O O O O Hf O O O Hf O O Hf O O O O O O O O O O O O O Hf O O Hf O O O O O Hf O O O O O Li Li Li V Li O O O O O V Li O O Li O", "tags": "0000011001100101111111111000100010000001101111100111010010010100111111102211121211121211122221211111122122122111212211122212221222112222111221121111111111111111", "positions_angstrom": [[9.438, 1.567, 7.277], [3.667, 6.087, 7.436], [10.252, 8.343, 5.656], [7.912, 2.169, 7.43], [0.241, 3.894, 8.558], [6.613, 9.35, 12.364], [3.763, 5.818, 16.715], [0.986, 3.529, 7.185], [6.335, 0.138, 7.191], [6.671, 5.488, 11.41], [3.032, 2.124, 12.754], [3.45, 8.221, 8.96], [4.907, 9.695, 5.3], [1.656, 2.249, 10.459], [9.073, 8.654, 8.156], [9.702, 4.591, 10.938], [1.011, 7.214, 11.137], [5.826, 0.065, 11.34], [1.217, 5.96, 10.024], [4.646, 1.528, 14.834], [2.063, 2.047, 15.254], [6.353, 6.918, 10.747], [7.216, 4.176, 15.552], [2.423, 7.804, 11.388], [10.398, 5.114, 9.542], [6.342, 1.71, 7.546], [2.511, 9.424, 8.37], [1.383, 8.343, 5.86], [8.156, 10.073, 12.209], [2.467, 2.821, 7.307], [5.47, 8.047, 7.24], [5.261, 2.635, 6.73], [7.641, 5.853, 15.292], [9.355, 0.16, 6.496], [1.267, 4.969, 6.51], [10.402, 2.577, 6.421], [9.43, 6.233, 8.896], [3.481, 10.419, 5.711], [10.253, 1.352, 8.671], [1.824, 10.319, 9.496], [5.272, 6.517, 9.509], [2.72, 5.62, 6.19], [4.213, 4.425, 15.996], [0.385, 6.464, 12.452], [5.75, 1.738, 9.07], [5.615, 8.141, 11.554], [2.386, 3.145, 11.643], [7.583, 8.795, 5.911], [6.082, 9.27, 6.376], [6.381, 1.374, 10.533], [3.37, 2.356, 14.331], [9.088, 7.706, 9.437], [2.229, 6.995, 5.426], [10.369, 0.454, 11.116], [9.071, 9.065, 6.567], [2.196, 9.582, 5.141], [1.186, 3.86, 12.535], [1.453, 8.596, 7.466], [3.56, 4.339, 5.523], [7.621, 7.678, 10.069], [3.37, 10.364, 7.352], [10.222, 8.1, 10.562], [4.518, 7.212, 8.249], [3.714, 2.834, 6.21], [8.854, 2.165, 12.463], [6.286, 2.744, 11.387], [8.857, 0.865, 11.536], [10.46, 4.895, 12.437], [3.387, 4.208, 11.048], [0.777, 1.012, 9.905], [7.966, 1.13, 10.198], [3.457, 1.497, 5.28], [0.21, 9.78, 20.832], [3.715, 2.006, 21.041], [7.58, 7.935, 12.93], [7.046, 7.763, 17.249], [3.817, 8.23, 17.261], [7.213, 0.534, 22.421], [5.473, 3.469, 19.25], [7.209, 9.779, 20.834], [0.301, 6.214, 17.141], [5.534, 5.951, 18.464], [2.141, 5.926, 18.945], [5.461, 6.94, 22.852], [7.173, 4.517, 18.8], [3.713, 0.532, 22.42], [9.142, 2.179, 17.352], [7.218, 9.421, 18.547], [8.894, 6.441, 16.873], [1.962, 8.371, 21.317], [8.962, 3.124, 21.337], [8.96, 4.498, 22.806], [1.963, 1.684, 22.856], [7.714, 3.882, 12.353], [5.462, 8.37, 21.317], [0.041, 9.818, 18.669], [1.904, 2.185, 17.33], [6.289, 0.661, 15.522], [7.251, 7.982, 14.834], [3.724, 4.724, 18.784], [3.705, 9.658, 18.706], [7.211, 5.79, 22.431], [3.711, 5.791, 22.431], [5.447, 8.685, 19.261], [8.961, 6.939, 22.852], [5.46, 9.745, 22.784], [3.727, 3.982, 14.539], [1.96, 4.498, 22.806], [5.463, 3.122, 21.338], [0.4, 1.212, 18.289], [6.018, 9.656, 13.891], [5.859, 10.377, 17.274], [0.211, 5.79, 22.43], [10.479, 9.682, 13.968], [3.71, 4.53, 20.852], [0.212, 0.534, 22.42], [7.439, 2.267, 16.01], [3.16, 0.802, 17.95], [5.375, 7.242, 15.433], [0.211, 4.532, 20.85], [5.461, 4.498, 22.805], [7.212, 4.532, 20.851], [1.892, 8.866, 19.132], [0.212, 2.009, 21.041], [8.964, 9.743, 22.785], [1.96, 6.94, 22.85], [3.525, 3.469, 17.127], [3.712, 7.254, 21.035], [0.211, 7.253, 21.033], [8.962, 8.369, 21.317], [9.181, 7.906, 15.512], [8.56, 0.366, 18.15], [1.964, 3.122, 21.337], [8.963, 1.682, 22.859], [7.211, 7.253, 21.034], [7.214, 2.008, 21.042], [0.263, 3.505, 17.236], [9.936, 1.091, 15.733], [0.407, 4.928, 18.709], [5.465, 1.683, 22.859], [1.963, 9.745, 22.785], [0.404, 9.306, 16.776], [9.0, 8.542, 19.157], [3.707, 9.779, 20.832], [0.34, 1.902, 14.262], [5.182, 4.146, 10.848], [9.396, 8.615, 12.638], [9.831, 9.825, 15.446], [3.869, 8.879, 11.266], [7.948, 9.926, 15.407], [8.242, 4.291, 16.903], [9.291, 4.628, 13.45], [8.699, 3.124, 19.174], [6.826, 3.752, 14.037], [5.141, 7.182, 17.089], [3.146, 5.978, 10.645], [5.782, 4.302, 16.324], [2.034, 3.375, 19.175], [1.916, 7.218, 17.493], [8.846, 5.778, 18.847]]}, "structure_after_r2SCAN": {"cell_angstrom": [10.5, 10.5, 28.0], "elements": "Si O O O O Si O Si O O O O O O O O Si O O O O Si Si O Si Si Si Si O O O O O O O O O Si O O O Si Si O O O Si O Si Si Si Si O O Si O O O O O O O Si Si O O Si Si O Si O O O O O O O Hf O O O O O O Hf Hf Hf Hf Hf Hf Hf O O Hf Hf Hf Hf Hf Hf Hf Hf Hf Hf O O O O O Hf O O O Hf O O Hf O O O O O O O O O O O O O Hf O O Hf O O O O O Hf O O O O O Li Li Li V Li O O O O O V Li O O Li O", "tags": "0000011001100101111111111000100010000001101111100111010010010100111111102211121211121211122221211111122122122111212211122212221222112222111221121111111111111111", "positions_angstrom": [[9.438, 1.567, 7.277], [3.667, 6.087, 7.436], [10.252, 8.343, 5.656], [7.912, 2.169, 7.43], [0.241, 3.894, 8.558], [6.469, 9.329, 12.319], [3.161, 5.841, 16.401], [0.986, 3.529, 7.185], [6.335, 0.138, 7.191], [6.593, 5.434, 11.449], [2.537, 1.922, 12.831], [3.45, 8.221, 8.96], [4.907, 9.695, 5.3], [1.54, 2.26, 10.45], [9.073, 8.654, 8.156], [9.569, 4.565, 10.908], [0.942, 7.206, 11.146], [5.734, 0.02, 11.247], [1.165, 5.888, 10.115], [4.091, 1.398, 14.96], [1.494, 1.807, 15.343], [6.338, 6.863, 10.737], [6.616, 4.408, 15.506], [2.385, 7.687, 11.483], [10.348, 5.084, 9.557], [6.342, 1.71, 7.546], [2.511, 9.424, 8.37], [1.383, 8.343, 5.86], [8.041, 9.997, 12.182], [2.467, 2.821, 7.307], [5.47, 8.047, 7.24], [5.261, 2.635, 6.73], [7.031, 5.96, 15.237], [9.355, 0.16, 6.496], [1.267, 4.969, 6.51], [10.402, 2.577, 6.421], [9.43, 6.233, 8.896], [3.481, 10.419, 5.711], [10.253, 1.352, 8.671], [1.809, 10.309, 9.505], [5.328, 6.477, 9.447], [2.72, 5.62, 6.19], [3.542, 4.341, 15.939], [0.137, 6.539, 12.418], [5.723, 1.76, 9.052], [5.544, 8.099, 11.458], [2.216, 3.081, 11.707], [7.583, 8.795, 5.911], [6.082, 9.27, 6.376], [6.324, 1.339, 10.507], [2.789, 2.151, 14.42], [9.09, 7.703, 9.433], [2.229, 6.995, 5.426], [10.296, 0.414, 11.123], [9.071, 9.065, 6.567], [2.196, 9.582, 5.141], [1.069, 3.994, 12.47], [1.453, 8.596, 7.466], [3.56, 4.339, 5.523], [7.657, 7.619, 10.143], [3.37, 10.364, 7.352], [10.279, 8.151, 10.463], [4.518, 7.212, 8.249], [3.714, 2.834, 6.21], [8.75, 2.088, 12.498], [6.213, 2.682, 11.396], [8.773, 0.792, 11.544], [10.286, 4.939, 12.406], [3.379, 4.03, 11.207], [0.724, 0.978, 9.924], [7.912, 1.095, 10.195], [3.457, 1.497, 5.28], [-0.442, 9.65, 20.923], [3.062, 1.876, 21.131], [7.352, 7.919, 12.999], [6.429, 7.629, 17.318], [3.178, 8.141, 17.331], [6.561, 0.404, 22.512], [4.827, 3.361, 19.341], [6.557, 9.65, 20.925], [-0.378, 6.175, 17.31], [4.854, 5.772, 18.336], [1.548, 5.819, 18.955], [4.809, 6.811, 22.943], [6.538, 4.381, 18.879], [3.06, 0.403, 22.51], [8.513, 1.985, 17.499], [6.566, 9.252, 18.637], [8.229, 6.411, 17.026], [1.309, 8.242, 21.408], [8.31, 2.995, 21.427], [8.308, 4.369, 22.896], [1.31, 1.554, 22.947], [7.579, 3.79, 12.441], [4.81, 8.241, 21.407], [-0.608, 9.702, 18.813], [1.291, 2.08, 17.431], [5.718, 0.522, 15.673], [6.76, 8.021, 14.838], [3.108, 4.612, 18.897], [3.093, 9.561, 18.794], [6.558, 5.661, 22.522], [3.059, 5.661, 22.521], [4.804, 8.558, 19.38], [8.308, 6.81, 22.942], [4.808, 9.615, 22.874], [3.03, 3.794, 14.539], [1.307, 4.369, 22.896], [4.81, 2.993, 21.428], [-0.176, 1.078, 18.396], [5.738, 9.677, 13.773], [5.204, 10.178, 17.386], [-0.441, 5.66, 22.52], [10.086, 9.64, 14.161], [3.057, 4.401, 20.942], [-0.44, 0.404, 22.51], [6.81, 1.902, 16.44], [2.58, 0.756, 18.1], [4.806, 7.503, 15.379], [-0.442, 4.402, 20.941], [4.809, 4.369, 22.896], [6.56, 4.403, 20.941], [1.278, 8.751, 19.237], [-0.44, 1.879, 21.132], [8.312, 9.614, 22.875], [1.308, 6.81, 22.941], [2.876, 3.489, 17.157], [3.059, 7.124, 21.126], [-0.442, 7.124, 21.124], [8.31, 8.24, 21.408], [8.666, 7.833, 15.62], [7.991, 0.197, 18.388], [1.311, 2.993, 21.427], [8.31, 1.553, 22.949], [6.559, 7.124, 21.124], [6.561, 1.879, 21.133], [-0.387, 3.4, 17.344], [9.394, 0.928, 15.908], [-0.22, 4.814, 18.789], [4.812, 1.553, 22.95], [1.31, 9.616, 22.876], [-0.122, 9.164, 16.943], [8.367, 8.348, 19.223], [3.054, 9.649, 20.922], [-0.092, 1.305, 14.361], [5.122, 4.057, 10.772], [9.205, 8.401, 12.888], [9.327, 9.673, 15.617], [3.781, 8.805, 11.217], [7.427, 9.841, 15.595], [7.523, 4.3, 16.893], [9.114, 4.681, 13.429], [8.028, 3.002, 19.248], [6.712, 3.56, 14.158], [4.432, 7.073, 16.962], [3.039, 5.836, 11.018], [5.132, 4.228, 16.091], [1.413, 3.26, 19.254], [1.157, 7.246, 17.629], [8.188, 5.624, 18.948]]}, "run_times": ["melt and quench of 2 cells with the learned potential PET-MAD, 64 runs (160 atoms): 2,052 to 5,844 s each on 4 vCPUs (AMD EPYC, Intel Xeon).", "r²SCAN relaxation, 127 runs (160 atoms): 99 to 671 s each on 16 vCPUs (AMD EPYC, Intel Xeon).", "HSE06 single point, 4 runs (160 atoms): 463 to 882 s each on 16 vCPUs (AMD EPYC, Intel Xeon)."]}